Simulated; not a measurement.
{"formula": "Li4MnIrO6", "space_group": "C2", "property": "relaxed structure and formation energy", "method": {"name": "r²SCAN+U (U = 1.7 eV on Mn)", "program": "Our DFT code, and our DFT code for spin–orbit coupling, in r²SCAN's locally collinear form", "known_error": "On oxides and halides with a U in our tests, it missed measured formation enthalpies by 0.03 eV per atom and volumes by 1% on average. Its competing phases and elements may have used any of our builds. Put on one zero, their energies agreed within 0.13 meV per atom in nine of ten, but about one magnetic run in fifty ended in another state."}, "notes": ["A learned potential took the relaxation's first steps, and DFT finished it. No distortion of lower symmetry was looked for, except any that an order of spins or orbitals brings, so the crystal may be unstable against one.", "The values with spin–orbit coupling rest on a further run, with no atom moved and the spins started along c. All the others leave it out. In our tests on six compounds, our DFT code and VASP differed by 0.01 eV per atom on average in the coupling's effect on the formation energy.", "The hull is built from a list of measured and predicted phases of these elements, in the same method. Most of those were relaxed by a learned potential and then loosely by DFT, which in a few left the potential's cell as it was.", "The energies of the metals with a U, and of O₂, F₂ and Cl₂, each have a shift that is fitted to measured formation enthalpies.", "A label such as Li1 counts that element's sites, in the structure's order.", "The formation energy is relative to bcc Li, Mn's fitted energy, fcc Ir and O₂'s fitted energy.", "Our list of phases has no other structure of this formula, so none was compared.", "Its gap is called direct or indirect in the zone of the magnetic cell, which is twice as large as the crystal's primitive cell and folds its bands.", "Its two gaps alone don't show whether spin–orbit coupling has inverted the bands.", "The magnetic orders were compared without spin–orbit coupling, which is strong on Ir, and can change which is lowest.", "r²SCAN+U can choose the wrong magnetic order, or give one to a crystal that really has none."], "caution": "Some of these results are doubtful; see the notes after them.", "values": {"formation_energy_eV_per_atom": -1.894, "energy_above_hull_meV_per_atom": 21, "band_gap_eV": 0.32, "gap_is_direct": true, "least_direct_gap_eV": 0.32, "density_g_per_cm3": 5.89, "volume_Å3_per_atom": 8.72, "magnetic_order": "antiferromagnetic", "kind_of_order_is_decided_in_this_method": true, "net_moment_μB_per_formula_unit": 0.0, "formation_energy_with_spin_orbit_eV_per_atom": -1.908, "band_gap_with_spin_orbit_eV": 0.51, "dimensions_of_bonding": 3, "is_polar": true, "nearest_neighbours_Å": {"Mn–O": 1.91, "Ir–O": 1.97, "Li–O": 2.04}, "neighbours": {"Li1, Li2 and Li3": "6 O at 2.06 to 2.23 Å [LiO₆ octahedron, angles 81 to 98°]", "Li4": "6 O (2 at 2.04, 2 at 2.09 and 2 at 2.11 Å) [LiO₆ octahedron, angles 82 to 95°]", "Mn": "6 O (2 at 1.91, 2 at 1.93 and 2 at 1.94 Å) [MnO₆ octahedron]", "Ir": "6 O (2 at 1.97, 2 at 2.02 and 2 at 2.06 Å) [IrO₆ octahedron, angles 82 to 95°]", "O1, O2 and O3": "1 Mn at 1.91 to 1.94 Å, 1 Ir at 1.97 to 2.06 Å and 4 Li at 2.04 to 2.23 Å"}, "shortest_distances_of_other_pairs_Å": {"Li–Li": 2.78, "Li–Mn": 2.84, "Li–Ir": 2.9, "Mn–Ir": 2.91}, "lowest_mixture_of_other_formulas": [{"formula": "Li2IrO3", "space_group": "C2/m", "share_of_atoms": 0.5, "formation_energy_eV_per_atom": -1.631, "structure_is_by_analogy": true}, {"formula": "Li2MnO3", "space_group": "C2/m", "share_of_atoms": 0.5, "formation_energy_eV_per_atom": -2.198, "structure_is_from": "the Materials Project"}], "energy_above_that_mixture_meV_per_atom": 21}, "structure": {"cell": {"a": 5.086, "b": 8.679, "c": 5.051, "beta": 110.23}, "sites": [["Li", "2a", 0, 0, 0], ["Li", "2a", 0, 0.3205, 0], ["Li", "2a", 0, 0.6571, 0], ["Li", "2b", 0, 0.1531, 0.5], ["Mn", "2b", 0, 0.8256, 0.5], ["Ir", "2b", 0, 0.4876, 0.5], ["O", "4c", 0.2281, 0.663, 0.7294], ["O", "4c", 0.2371, 0.8317, 0.2735], ["O", "4c", 0.2388, 0.9785, 0.7326]], "relaxed_in": "r²SCAN+U (U = 1.7 eV on Mn)", "before_relaxation": {"source": "a calculated one from the Open Quantum Materials Database", "space_group": "C2", "cell": {"a": 5.042, "b": 8.715, "c": 5.024, "beta": 109.84}, "sites": [["Li", "2a", 0, 0, 0], ["Li", "2a", 0, 0.3205, 0], ["Li", "2a", 0, 0.6614, 0], ["Li", "2b", 0, 0.1605, 0.5], ["Mn", "2b", 0, 0.8276, 0.5], ["Ir", "2b", 0, 0.4936, 0.5], ["O", "4c", 0.2323, 0.6664, 0.7357], ["O", "4c", 0.2389, 0.8312, 0.2677], ["O", "4c", 0.243, 0.9841, 0.734]]}}, "notes_on_the_results": {"notes": ["Through their 6 O, Li1 to Li3 each share edges with 8 Li, 2 Mn and 2 Ir, and corners with 2 Li (Li–O–Li 171 to 174°), 2 Mn and 2 Ir. Through its 6 O, Li4 shares edges with 6 Li, 3 Mn and 3 Ir, and corners with 6 Li (Li–O–Li 171 to 174°). Through its 6 O, Mn shares edges with 9 Li and 3 Ir, and corners with 6 Li. Through its 6 O, Ir shares edges with 9 Li and 3 Mn, and corners with 6 Li.", "Occupations of the d shells' natural orbitals, out of 1 for each spin, with U = 1.7 eV on Mn: Mn, majority 1.00, 0.99 × 2, 0.52 × 2 and minority 0.32, 0.30, 0.13, 0.12 × 2.", "The electrons with a U may settle in several states, and this is the lowest that a search found in this cell.", "The crystal has moments on Ir, which has no U, and in our tests on such compounds the gap in r²SCAN+U was typically a third of HSE06's.", "That build's U acts on slightly different orbitals, and its runs started from the ground state's moments, but not from its filling of the orbitals. The two runs' gaps are 0.51 eV with the coupling and 0.34 eV without it. The gap with the coupling is given as it stands, so its difference from the ground state's own gap includes the change of PAW data. With the coupling, single spins ended up to 24° from their starting order and axis, so its changes include that. The spins' common axis was held where it started, and another may be lower in energy.", "With spin–orbit coupling, Ir's spin density can point many ways within each atom, and r²SCAN has no unique form for that. The run with it takes the locally collinear form, which follows the spin's direction at each point. The gap and Ir's spin can depend strongly on that choice, and on the code. The projected form, which is our DFT code's default and takes only the spin along one axis, tends to give narrower gaps, and the multicollinear form wider ones. None is known to be the most accurate. We haven't tested this form's energies or densities of states against another code."]}, "run_times": {"relaxation_and_ground_state": ["The learned potential PET-OMat, first guess at the structure, which DFT may not use (12 atoms): 11 s on 4 vCPUs (Intel Xeon).", "Our DFT code, r²SCAN+U single point, 13 runs: from 15 s (24 atoms, 30 k-points, spin-polarised, light settings) to 47 s (12 atoms, 84 k-points, spin-polarised) on 4 vCPUs (Intel Xeon), summing to 6.0 min.", "Our DFT code, r²SCAN+U single point, 25 runs (spin-polarised): from 5 s (12 atoms, 240 k-points, light settings) to 66 s (24 atoms, 432 k-points) on 16 vCPUs, summing to 9.7 min.", "Our DFT code, r²SCAN+U search for the lowest filling of the orbitals, 2 runs (spin-polarised, light settings): 32 s (24 atoms, 12 k-points) and 78 s (12 atoms, 3×3×3 k-mesh) on 4 vCPUs (Intel Xeon).", "Our DFT code, r²SCAN+U relaxation, 2 runs (spin-polarised): 26 s (24 atoms, 90 k-points, 8 steps) and 66 s (12 atoms, 360 k-points, 9 steps) on 16 vCPUs (Intel Xeon).", "Our DFT code, r²SCAN+U single point with band energies, 2 runs (24 atoms, 432 k-points, spin-polarised): 53 s (bands at 5 k-points) and 1.9 min (bands at 180 k-points) on 16 vCPUs (Intel Xeon).", "Our DFT code, r²SCAN+U single point with band energies (24 atoms, 64 k-points, bands at 12 k-points, spin-polarised): 62 s on 4 vCPUs (Intel Xeon).", "Our DFT code, r²SCAN+U+SOC single point with band energies (24 atoms, 64 k-points, bands at 12 k-points, with a search for the band edges over many further k-points): 11 min on 4 vCPUs (Intel Xeon).", "Together these used 5.1 vCPU-hours."]}}